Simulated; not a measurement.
{"formula": "C14H9Cl2NO", "space_group": "P2_1", "property": "spin–orbit splittings at the band edges", "method": {"name": "r²SCAN with spin–orbit coupling", "program": "dft", "known_error": "In our tests on 11 semiconductors with no atom heavier than tellurium, r²SCAN's split-off energies were typically 5% under the measured ones (in Carrier and Wei, arXiv:cond-mat/0403409), while its gaps are usually too narrow, and its spin splittings have had only one test against measurement (Sakano et al., arXiv:1205.3005)."}, "notes": ["The bands, and so the gap, were made self-consistent with spin–orbit coupling, with no atom moved.", "Coordinates of k are in the reciprocal axes of the conventional cell.", "The remaining notes are on the crystal's structure and ground state.", "In a crystal of molecules, the gap in r²SCAN+rVV10 was typically 35 to 45% narrower than by G₀W₀ in our tests."], "values": {"r²SCAN_gap_without_the_coupling_eV": 3.8, "r²SCAN_gap_with_the_coupling_eV": 3.79, "valence_top_at": "zone-boundary point k = (0, 0, 0.5)", "conduction_bottom_at": "near k = (0, 0.25, 0)", "valence_spin_splitting_meV": 0, "valence_spin_splitting_coefficient_α_eV_Å": "under 0.05", "conduction_spin_splitting_meV": 0}, "structure": {"cell": {"a": 7.018, "b": 7.932, "c": 10.768, "beta": 104.8}, "sites": [["C", "2a", 0.0119, 0, 0.4929], ["C", "2a", 0.0388, 0.4625, 0.3938], ["C", "2a", 0.1184, 0.4603, 0.6237], ["C", "2a", 0.1845, 0.9533, 0.9745], ["C", "2a", 0.1863, 0.1295, 0.9764], ["C", "2a", 0.2196, 0.3903, 0.3956], ["C", "2a", 0.301, 0.3858, 0.6292], ["C", "2a", 0.3154, 0.8673, 0.0712], ["C", "2a", 0.3166, 0.216, 0.0749], ["C", "2a", 0.35, 0.3547, 0.5131], ["C", "2a", 0.3464, 0.6833, 0.0972], ["C", "2a", 0.4475, 0.9568, 0.1682], ["C", "2a", 0.4507, 0.1311, 0.1731], ["C", "2a", 0.4861, 0.1762, 0.7818], ["H", "2a", 0.0672, 0.9909, 0.6961], ["H", "2a", 0.0829, 0.884, 0.8987], ["H", "2a", 0.0887, 0.2005, 0.9002], ["H", "2a", 0.1533, 0.0559, 0.4957], ["H", "2a", 0.2175, 0.6209, 0.116], ["H", "2a", 0.2629, 0.3635, 0.3082], ["H", "2a", 0.3179, 0.3524, 0.0747], ["H", "2a", 0.3864, 0.6138, 0.0199], ["H", "2a", 0.4472, 0.7003, 0.7516], ["O", "2a", 0.4102, 0.0524, 0.7235], ["N", "2a", 0.4338, 0.3422, 0.7464], ["Cl", "2a", 0.0512, 0.5024, 0.7647], ["Cl", "2a", 0.42, 0.7752, 0.4826]], "relaxed_in": "r²SCAN+rVV10", "starting_structure": "a measured one from the Crystallography Open Database"}, "ground_state": {"method": "r²SCAN+rVV10", "program": "dft", "energy_above_hull_meV_per_atom": 269, "magnetic_order": "none"}, "notes_on_the_results": {"notes": ["Without the coupling, neither edge is a threefold level that lies clear of the other bands, so no split-off energy is given.", "Spins at the valence edge: the band's two branches lie within 1 meV of each other. Near the zone-boundary point k = (0, 0, 0.5) they have no splitting that is linear in k, or one with a coefficient under 0.05 eV Å.", "Spins at the conduction edge: the band's two branches lie within 1 meV of each other. The edge lies 0.198 Å⁻¹ from Γ, where time reversal makes them meet, and 3.7 meV lower than the band there. That is more than the splitting, so the edge has been moved by something else, and no linear coefficient describes it."]}, "run_times": {"this_property": ["r²SCAN single point, 2 runs (54 atoms): 13 s (24 k-points) and 34 s (72 k-points) on 16 vCPUs (Intel Xeon).", "r²SCAN single point with band energies, 2 runs (54 atoms, 24 k-points): 22 s (bands at 69 k-points) and 28 s (bands at 31 k-points) on 16 vCPUs.", "r²SCAN+SOC single point with band energies (54 atoms, 24 k-points, with a search for the band edges over many further k-points): 4.9 min on 16 vCPUs (Intel Xeon).", "Together these used 1.7 vCPU-hours."]}}